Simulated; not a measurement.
{"formula": "C9H16O5Si2", "space_group": "C2/c", "property": "relaxed structure and formation energy", "method": {"name": "r²SCAN+rVV10", "program": "dft", "known_error": "On molecular and organic crystals with hydrogen in our tests, none with a Hubbard U, it put 14 formation energies 0.1 eV per atom below their measured enthalpies, and made volumes 5% too small, on average. Its competing phases and elements may have used any of our builds. Put on one zero, their energies agreed within 0.13 meV per atom in nine of ten, but about one magnetic run in fifty ended in another state."}, "notes": ["A learned potential took the relaxation's first steps, and DFT finished it. No distortion of lower symmetry was looked for, except any that an order of spins or orbitals brings, so the crystal may be unstable against one.", "The hull is built from a list of measured and predicted phases of these elements, in the same method. Most of those were relaxed by a learned potential and then loosely by DFT, which in a few left the potential's cell as it was.", "The formation energy leaves out zero-point energy, which matters with so much hydrogen.", "The cohesive energy is relative to free atoms, and not to free molecules.", "An organic compound can lie far above the hull and still keep, since its bonds change only over high barriers.", "The groups are judged by their atoms' distances, and leave out bonds to metals.", "A label such as H1 counts that element's sites, in the structure's order.", "Our list of phases has no other structure of this formula, so none was compared.", "In a crystal of molecules, the gap in r²SCAN+rVV10 was typically 35 to 45% narrower than by G₀W₀ in our tests."], "values": {"formation_energy_eV_per_atom": -0.584, "energy_above_hull_meV_per_atom": 229, "cohesive_energy_eV_per_atom": 4.67, "band_gap_eV": 6.35, "gap_is_direct": false, "least_direct_gap_eV": 6.38, "density_g_per_cm3": 1.58, "volume_Å3_per_atom": 8.54, "magnetic_order": "none", "covalent_groups_of_non_metals_per_formula_unit": {"C9H16O5Si2": 1}, "dimensions_of_bonding": 0, "is_polar": false, "nearest_neighbours_Å": {"H–C": 1.08, "C–O": 1.44, "C–C": 1.5, "Si–O": 1.63}, "neighbours": {"H1, H2, H3, H4, H5, H6, H7 and H8": "1 C at 1.08 to 1.10 Å", "Si": "3 O (1 at 1.63, 1 at 1.64 and 1 at 1.65 Å) and 1 C at 1.84 Å [SiO₃C tetrahedron]", "C1": "2 H at 1.08 Å (115° apart) and 2 C at 1.50 Å (C–C–C 61°)", "C2 and C5": "2 H at 1.09 to 1.10 Å (107 to 108° apart), 1 O at 1.44 Å and 1 C at 1.51 Å (O–C–C 111 to 112°)", "C3": "4 C (1 at 1.50, 2 at 1.51 and 1 at 1.53 Å)", "C4": "3 H at 1.09 Å and 1 Si at 1.84 Å", "O1": "2 Si at 1.63 Å (140° apart)", "O2 and O3": "1 C at 1.44 Å and 1 Si at 1.64 to 1.65 Å (C–O–Si 116 to 121°)"}, "shortest_distances_of_other_pairs_Å": {"Si–Si": 3.06}, "lowest_mixture_of_other_formulas": [{"formula": "CH4", "space_group": "I-43m", "share_of_atoms": 0.547, "formation_energy_eV_per_atom": -0.258, "structure_is_from": "the Materials Project"}, {"formula": "SiO2", "space_group": "P3_221", "share_of_atoms": 0.188, "formation_energy_eV_per_atom": -3.055, "structure_is_from": "the Materials Project"}, {"formula": "C", "share_of_atoms": 0.172}, {"formula": "H2O", "space_group": "R-3", "share_of_atoms": 0.094, "formation_energy_eV_per_atom": -1.067, "structure_is_from": "the Materials Project"}], "energy_above_that_mixture_meV_per_atom": 229}, "structure": {"cell": {"a": 9.901, "b": 7.649, "c": 14.864, "beta": 103.91}, "sites": [["H", "8f", 0.0666, 0.0759, 0.4441], ["H", "8f", 0.0463, 0.4474, 0.4355], ["H", "8f", 0.0729, 0.3129, 0.222], ["H", "8f", 0.1059, 0.0908, 0.1221], ["H", "8f", 0.1892, 0.429, 0.9984], ["H", "8f", 0.2064, 0.4382, 0.4036], ["H", "8f", 0.2337, 0.0174, 0.2476], ["H", "8f", 0.267, 0.092, 0.3634], ["Si", "8f", 0.0799, 0.2876, 0.852], ["C", "4e", 0, 0.2374, 0.25], ["C", "8f", 0.0065, 0.0264, 0.1182], ["C", "8f", 0.0495, 0.0688, 0.2983], ["C", "8f", 0.1363, 0.4748, 0.9293], ["C", "8f", 0.1983, 0.0094, 0.3116], ["O", "4e", 0, 0.6399, 0.25], ["O", "8f", 0.0252, 0.1585, 0.6081], ["O", "8f", 0.2153, 0.168, 0.845]], "relaxed_in": "r²SCAN+rVV10", "before_relaxation": {"source": "a measured one from the Crystallography Open Database", "space_group": "C2/c", "cell": {"a": 10.144, "b": 7.866, "c": 15.503, "beta": 105.02}, "sites": [["H", "8f", 0.024, 0.112, 0.43], ["H", "8f", 0.033, 0.497, 0.425], ["H", "8f", 0.074, 0.34, 0.234], ["H", "8f", 0.129, 0.102, 0.148], ["H", "8f", 0.165, 0.387, 0.99], ["H", "8f", 0.19, 0.494, 0.402], ["H", "8f", 0.23, 0.068, 0.271], ["H", "8f", 0.24, 0.116, 0.38], ["Si", "8f", 0.0705, 0.2481, 0.8496], ["C", "4e", 0, 0.2646, 0.25], ["C", "8f", 0.0298, 0.0541, 0.13], ["C", "8f", 0.04, 0.0981, 0.2988], ["C", "8f", 0.12, 0.4292, 0.9246], ["C", "8f", 0.1894, 0.0454, 0.3252], ["O", "4e", 0, 0.6797, 0.25], ["O", "8f", 0.0363, 0.1258, 0.6167], ["O", "8f", 0.2028, 0.1324, 0.8473]]}}, "measured": ["Measured at an unlisted temperature: a = 10.144 Å, b = 7.866 Å, c = 15.503 Å and β = 105.02° (Marsh, Acta Crystallographica B, 1997; COD 2101750). The relaxed volume is 8.5% smaller. In the measured cell, the relaxed fractional coordinates put the farthest atom 0.55 Å from its measured place."], "notes_on_the_results": {"notes": ["Its volume ends 9% smaller than in the measured structure from which it began. The calculation leaves out thermal and zero-point expansion.", "Through its 3 O, Si shares a corner with 1 Si (Si–O–Si 140°). That count leaves out C.", "The strongest bonds, judged by their lengths, form separate H₁₆Si₂C₉O₅ groups, and the shortest contact between those is H–H at 2.30 Å. Between atoms other than H it is C–O at 3.08 Å.", "The formation energy is relative to H₂ molecules, diamond Si, graphite and O₂ molecules.", "No moments survive from a start with parallel spins.", "The band gap is indirect, from the zone-boundary point k = (0.5, 0.5, −0.5) to a point near k = (0, 0.42, 0). The least direct gap lies at a point near k = (0, 0.43, 0). Here k is in the reciprocal axes of the conventional cell."]}, "run_times": {"relaxation_and_ground_state": ["The learned potential PET-MAD, first guess at the structure, which DFT may not use (64 atoms): 53 s on 4 vCPUs (AMD EPYC).", "r²SCAN+rVV10 single point (64 atoms, 16 k-points, spin-polarised): 11 s on 16 vCPUs (AMD EPYC).", "r²SCAN+rVV10 relaxation, 2 runs (64 atoms): 17 s (75 k-points, 2 steps) and 24 s (16 k-points, 14 steps) on 16 vCPUs (AMD EPYC).", "r²SCAN+rVV10 single point with band energies, 3 runs (64 atoms, 24 k-points): from 11 s (bands at 23 k-points) to 13 s (bands at 38 k-points) on 16 vCPUs (AMD EPYC), summing to 37 s.", "Together these used 27 vCPU-minutes."]}}